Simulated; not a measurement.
{"formula": "Ni3Ti3Te2O16", "space_group": "Cm", "property": "refractive index and optical absorption", "method": {"name": "r²SCAN+U by independent particles, moved to HSE06's gap, without excitons, local fields, phonons or spin–orbit coupling", "program": "dft", "known_error": "We have no test on magnets, and in our tests on 54 other crystals with direct gaps over 1.2 eV, it missed the refractive index measured below the gap by 3% on average."}, "notes": ["HSE06 can hold up moments and open a false gap in a compound that is really a metal, as many with one d electron or a mixed valence are.", "The onsets share the error of HSE06's gap. In our tests on 44 magnetic insulators of 3d metals, HSE06 missed the measured gap, mostly an edge of absorption, by 0.7 eV on average, and was usually too wide.", "Coordinates of k are in the reciprocal axes of the conventional cell.", "The remaining notes are on the crystal's structure and ground state.", "In our tests on oxides of divalent Mn or Ni, the gap in r²SCAN with a U was mostly too narrow, by up to 1.8 eV.", "r²SCAN+U can choose the wrong magnetic order, or give one to a crystal that really has none."], "caution": "Some of these results are doubtful; see the notes after them.", "values": {"refractive_index_at_long_wavelengths": 2.27, "electronic_permittivity": 5.17, "refractive_index_at_589_nm": 2.54, "refractive_index_at_589_nm_by_polarisation": {"at 24° from c": 2.22, "at 25° from a": 2.63, "along b": 2.76}, "birefringence_at_long_wavelengths": 0.288, "birefringence_at_589_nm": 0.548, "abbe_number": null, "onset_of_direct_absorption_at_1_per_μm_eV": 1.65, "onset_above_band_gap_eV": 0.01, "onset_of_direct_absorption_at_10_per_μm_eV": 2.67, "direct_absorption_at_589_nm_per_μm": 6.5, "efficiency_of_an_ideal_solar_cell_0.5_μm_thick_by_direct_absorption_percent": 28.4}, "structure": {"cell": {"a": 10.315, "b": 5.848, "c": 9.12, "beta": 90.9}, "sites": [["Ni", "2a", 0, 0, 0], ["Ni", "4b", 0.0824, 0.2536, 0.5023], ["Ti", "2a", 0.3303, 0, 0.5121], ["Ti", "4b", 0.2579, 0.2512, 0.0043], ["Te", "2a", 0.5099, 0, 0.7782], ["Te", "2a", 0.8461, 0, 0.2832], ["O", "2a", 0.0089, 0, 0.3867], ["O", "2a", 0.1632, 0, 0.5951], ["O", "2a", 0.1769, 0, 0.093], ["O", "2a", 0.3546, 0, 0.9005], ["O", "2a", 0.5058, 0, 0.4069], ["O", "2a", 0.6468, 0, 0.6306], ["O", "2a", 0.6979, 0, 0.1421], ["O", "2a", 0.8231, 0, 0.895], ["O", "4b", 0.0891, 0.2639, 0.8904], ["O", "4b", 0.2687, 0.2619, 0.397], ["O", "4b", 0.4066, 0.2767, 0.1432], ["O", "4b", 0.4249, 0.2145, 0.6444]], "relaxed_in": "r²SCAN+U (U = 2.4 eV on Ni and 1.4 eV on Ti)", "starting_structure": "a calculated one from the Alexandria database"}, "ground_state": {"method": "r²SCAN+U", "program": "dft", "energy_above_hull_meV_per_atom": 123, "magnetic_order": "ferromagnetic", "kind_of_order_is_decided_in_this_method": false}, "notes_on_the_results": {"notes": ["Every transition is moved up by 1.21 eV, which makes the least direct gap 1.65 eV, as in HSE06. That is also its band gap, to within 0.02 eV.", "The transition across r²SCAN+U's least direct gap, at the zone-boundary point k = (0.5, 0.5, 0), is weak: its Kane energy 2|p|²/m is 0.02 eV, as a mean over polarisations. No transition at that point up to 3.0 eV higher has a mean Kane energy of 1 eV.", "Some polarisation reaches 1 per μm at 1.65 eV, and at 1.73 eV all of them do, a spread of 0.08 eV. The first polarisation lies at 12° from c and the last along a, 79° apart.", "Up to 9 eV, the mean ε₂, smoothed by 0.1 eV, has peaks of 1.8 at 3.2 eV, 5.0 at 6.3 eV and 4.4 at 8.0 eV.", "Light of 589 nm lies above the direct gap, so the index there is the real part of a complex one, which we haven't tested and which can change fast with the wavelength. The mean index doesn't rise from 656 nm to 486, where it is 2.47 and 2.37, so it has no Abbe number.", "Sunlight (AM1.5G) offers 24.3 mA/cm² above the band gap of 1.64 eV, of which a film 500 nm thick on a mirror, with no reflection at its front, absorbs 23.0. With only the radiative loss of a perfect absorber with that gap, a film's efficiency would be 28.4%. That is as uncertain as the absorption near the edge.", "The shift exceeds the gap that it corrects, so the strength of the absorption near the edge is uncertain. Where that absorption is strong, the index is uncertain too, even at long wavelengths. In a magnet one shift for all transitions is crude, and those within an ion's own shell, which colour many such crystals, are missing. If p, d or f levels of Te form a band edge, spin–orbit coupling mixes them, which can brighten a weak or forbidden transition, though not one that parity forbids, and can shrink the spread between polarisations.", "The remaining notes are on the crystal's structure and ground state.", "The magnetic order is undecided, since the lowest states are too close to rank with confidence."]}, "run_times": {"this_property": ["HSE06 single point with band energies (24 atoms, 30 k-points, bands at 5 k-points, spin-polarised): 98 s on 16 vCPUs (AMD EPYC).", "r²SCAN+U single point with independent-particle optics (24 atoms, 160 k-points, 40-point k-mesh for the optics, 205 bands, k·p interpolation between the k-points, spin-polarised): 94 s on 16 vCPUs (AMD EPYC).", "r²SCAN+U single point with independent-particle optics (24 atoms, 160 k-points, 1 k-point for the optics, 58 empty bands, spin-polarised): 2.6 min on 16 vCPUs (AMD EPYC).", "Together these used 93 vCPU-minutes."]}}